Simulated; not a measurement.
{"formula": "BaMgAsF", "space_group": "P4/nmm", "property": "orbital make-up of the electronic states", "method": {"name": "r²SCAN, with Löwdin's projections of the states", "program": "our DFT code", "known_error": "In our tests on 61 crystals, our DFT code and VASP agreed within 0.05 eV on a centre and 1 point on a share nine times in ten, but another choice of orbitals often changes a share by 10 to 60% of itself, and typically moves a centre by 0.1 eV, or by 0.3 for an early metal's d and 0.7 for a metal's p."}, "notes": ["Our DFT code projects the states on free atoms' orbitals, made orthogonal by Löwdin's method, and our own script averages over energy, so counts and shares are approximate.", "A shell's centre is the mean energy of the middle 80% of its filled states, over all its element's atoms, and its marks are the means around their 10% and 90% points. Its count includes its share of the bonds, so a formally empty shell has one too.", "What a shell has below the lowest energy that is counted, as in the 2s bands of N, O and F, is left out, so its count can be short.", "Energies are from the valence-band top, and states are counted down to −12 eV, or −17 for Ba 5p and As 4s. A shell may have gaps between its marks, so its centre is a mean and needn't be a level. Weight in a distant band can pull a mark far out, and the centre too.", "The shares of the highest filled and the lowest empty state are means over any states that are degenerate with them. Those within 0.3 eV can differ, since a flatter band nearby can outweigh that state.", "The empty d shell of Ba is projected on for the shares, and not for the counts.", "The d shell of Ba is wide enough to take in part of the neighbours' states, so its weight in the filled states can be too high.", "These states are calculated without spin–orbit coupling, which would split Ba 5p.", "The remaining notes are on the crystal's structure and ground state.", "The gap in r²SCAN is typically 20 to 30% too narrow, by our tests."], "caution": "Some of these results are doubtful; see the notes after them.", "values": {"filled_shells": {"Ba 5p": {"electrons_per_atom": 6.0, "centre_eV": -12.72, "lower_mark_eV": -12.9, "upper_mark_eV": -11.9}, "As 4s": {"electrons_per_atom": 1.8, "centre_eV": -9.52, "lower_mark_eV": -10.0, "upper_mark_eV": -7.6}, "As 4p": {"electrons_per_atom": 4.9, "centre_eV": -1.35, "lower_mark_eV": -3.0, "upper_mark_eV": -0.3}, "F 2p": {"electrons_per_atom": 5.7, "centre_eV": -5.18, "lower_mark_eV": -5.4, "upper_mark_eV": -4.8}}, "shares_within_0.3_eV_of_the_valence_band_top_percent": {"As 4p": 88, "Ba 5d": 7, "F 2p": 1, "the rest": 4}, "shares_within_0.3_eV_of_the_conduction_band_bottom_percent": {"Ba 5d": 48, "F 2p": 2, "As 4s": 1, "As 4p": 1, "the rest": 48}, "shares_of_the_highest_filled_state_percent": {"As 4p": 90, "Ba 5d": 6, "F 2p": 1, "the rest": 3}, "shares_of_the_lowest_empty_state_percent": {"Ba 5d": 46, "F 2p": 2, "As 4s": 1, "the rest": 50}}, "structure": {"origin_choice": 2, "cell": {"a": 4.397, "c": 9.608}, "sites": [["Ba", "2c", 0.25, 0.25, 0.346], ["Mg", "2a", 0.75, 0.25, 0], ["As", "2c", 0.25, 0.25, 0.8401], ["F", "2b", 0.75, 0.25, 0.5]], "relaxed_in": "r²SCAN", "starting_structure": "a calculated one, made by putting other elements into a structure from the Materials Project or the Crystallography Open Database and relaxing it with the learned potential PET-OMat"}, "ground_state": {"method": "r²SCAN", "program": "our DFT code", "energy_above_hull_meV_per_atom": 0, "magnetic_order": "none"}, "notes_on_the_results": {"notes": ["The highest energy at which Ba 5p holds most of the states is −12.45 eV, and the next band begins 2.20 eV above that.", "The rest of the states lies in shells that aren't named, such as most elements' outer s, or in no orbital, as between the atoms. At the conduction-band bottom it is so large that the named shells are a poor description. Most metals' empty p shells aren't projected on, so their neighbours' counts and shares take in part of that weight."]}, "run_times": {"this_property": ["Our DFT code, r²SCAN single point with density of states, 2 runs (8 atoms, 108 k-points, 1,014-point k-mesh for the density of states): 9 to 10 s each on 16 vCPUs (AMD EPYC).", "Of these, the runs added for the analysis of the shells (methods run: r²SCAN) used 2.7 vCPU-minutes.", "Of these, the runs added for the analysis of the band edges (methods run: r²SCAN) used 2.4 vCPU-minutes.", "A calculation may also rest on runs that weren't added for it."]}}